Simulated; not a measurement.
{"material": "amorphous Ge₁₄S₅₀Se₃₆", "nominal_atomic_percent": {"Ge": 14.0, "S": 50.0, "Se": 36.0}, "how_its_cells_were_made": "A learned potential (a NEP) cooled 6 melts of about 100 atoms (starting temperature 1200 K) at 0.7 K/ps, under 0.3 GPa, and another, PET-MAD, annealed them. VASP, in r²SCAN+rVV10 without spin, then relaxed each glass's atoms and volume at 0 K. The melts were cooled under a load, which was chosen to bring six trial glasses near their measured densities. So fast a quench leaves more disorder than a real glass has, and the composition may really crystallise or unmix.", "cell": "Number 2 of 6. One cell's values scatter about the glass's.", "atoms_in_the_cell": {"Ge": 14, "S": 50, "Se": 36}, "structure": {"method": "A learned potential's quench, last relaxed in r²SCAN+rVV10 by our DFT code.", "cubic_cell_side_angstrom": 14.252, "positions_angstrom": {"Ge": [[1.99, 4.58, 4.7], [9.53, 7.49, 5.33], [10.45, 3.89, 5.4], [3.59, 12.1, 5.77], [10.24, 5.86, 2.45], [1.86, 4.87, 1.29], [1.2, 13.14, 13.06], [11.68, 10.48, 12.06], [12.27, 13.92, 11.83], [6.59, 5.46, 11.3], [12.89, 7.53, 10.53], [2.79, 3.59, 8.16], [13.74, 4.73, 12.95], [5.9, 2.7, 9.34]], "S": [[11.01, 8.57, 11.1], [5.89, 3.32, 0.8], [8.67, 12.51, 2.31], [4.98, 5.65, 3.61], [12.48, 2.47, 7.96], [12.22, 12.03, 10.57], [10.82, 0.9, 10.64], [9.79, 10.82, 13.23], [1.22, 0.2, 1.5], [9.43, 11.32, 3.84], [8.15, 7.48, 9.32], [7.93, 2.18, 8.61], [3.67, 11.59, 9.0], [12.36, 4.32, 0.42], [2.2, 6.86, 7.93], [8.74, 12.13, 9.86], [2.0, 12.44, 9.79], [7.48, 13.63, 10.4], [0.72, 14.02, 5.59], [1.27, 3.66, 13.75], [13.98, 13.71, 7.43], [9.19, 5.49, 6.33], [5.79, 12.57, 5.95], [11.51, 13.99, 13.96], [0.11, 0.46, 11.86], [7.06, 5.95, 13.44], [10.54, 12.6, 5.0], [13.16, 3.45, 11.23], [14.1, 6.85, 12.35], [11.51, 4.62, 10.76], [5.03, 9.26, 13.76], [3.65, 6.05, 5.11], [8.33, 5.49, 9.88], [10.67, 3.78, 3.16], [10.06, 9.17, 6.72], [2.63, 1.88, 9.59], [12.15, 5.86, 9.24], [12.25, 0.5, 7.36], [10.79, 5.67, 0.26], [3.62, 5.87, 0.36], [6.26, 7.48, 8.57], [4.79, 12.36, 12.16], [1.66, 3.06, 6.3], [5.88, 3.36, 11.47], [13.38, 10.69, 5.31], [9.56, 0.31, 13.59], [2.4, 3.37, 2.86], [3.09, 11.48, 3.66], [0.0, 9.67, 3.77], [9.56, 1.85, 5.82]], "Se": [[9.84, 2.06, 12.28], [5.08, 7.12, 10.45], [11.37, 7.45, 3.8], [14.19, 5.72, 4.32], [12.16, 8.77, 0.61], [8.12, 3.66, 0.85], [0.11, 12.54, 0.85], [12.73, 3.61, 6.06], [14.12, 9.1, 9.2], [1.53, 11.24, 11.66], [4.53, 0.77, 9.32], [8.24, 7.83, 13.22], [7.91, 6.18, 2.6], [10.57, 10.4, 1.04], [8.2, 10.44, 6.72], [6.48, 12.29, 2.44], [5.12, 10.2, 11.78], [0.63, 6.66, 2.27], [4.47, 7.07, 2.01], [6.24, 1.16, 1.35], [7.47, 10.5, 8.96], [2.79, 0.03, 6.25], [2.19, 9.51, 4.11], [7.72, 8.14, 3.98], [7.5, 2.25, 6.38], [5.82, 13.82, 4.09], [13.56, 10.1, 13.48], [1.76, 5.29, 9.43], [2.96, 14.1, 0.14], [7.04, 9.27, 0.39], [5.02, 4.16, 7.7], [6.77, 13.25, 12.47], [12.61, 12.54, 4.27], [8.16, 1.97, 2.59], [0.25, 7.69, 7.35], [2.97, 10.35, 7.26]]}}, "density": {"method": "The volume that VASP's r²SCAN+rVV10 gave after the learned potential's quench.", "known_error": "It was about 4% under the measured density in 32 chalcogenide glasses and films.", "g_per_cm3": 3.13}, "thermal_conductivity": {"method": "Calculated by the harmonic theory of Allen and Feldman, in r²SCAN+rVV10 without spin, by our plane-wave PAW DFT code. That relaxed the cell's atoms again at its volume, to 0.003 eV/Å, and found its force constants by perturbation theory, at 300 eV and Γ. They were interpolated to 4×4×4 wavevectors, with the long-ranged forces of the Born charges. A mode's diffusivity sums its couplings to the others by the heat flux, and we gave that sum's delta function a Gaussian's standard deviation of 0.51 meV, which is four spacings of the lower half of the modes. The modes have Bose–Einstein statistics, and the structure is frozen at every temperature. Anharmonicity, the long free paths of sound waves, any electrons' heat and a film's interfaces are left out.", "known_error": "It usually reads low, and it failed its check on changes. For about 35 chalcogenide glasses and films at room temperature, it gave a median of about 0.75 of the measured value, and 0.6 to 1.15 for eight in ten. Most bulk selenides read about 0.7, as did Ge₂Sb₂Te₅, the best-measured film, while one laboratory's films and two Te-rich glasses mostly read high. It followed the changes among bulk Ge–Ga–Se glasses, but among like tellurides it did worse than assuming none. Other temperatures are unchecked, and many such glasses soften or crystallise below 600 K.", "at_300_k_w_per_m_k": 0.125, "along_x_y_and_z_at_300_k_w_per_m_k": [0.144, 0.119, 0.112], "by_temperature_w_per_m_k": {"100 K": 0.111, "150 K": 0.118, "200 K": 0.122, "250 K": 0.124, "300 K": 0.125, "400 K": 0.126, "500 K": 0.127, "600 K": 0.127}}, "dielectric_response": {"method": "Perturbation theory in r²SCAN+rVV10 by our DFT code, on one shifted k-point, with the ions' part from the harmonic modes at Γ. One soft mode can dominate that part in a cell.", "known_error": "These weren't checked against measurements, and defect levels in a quenched cell's gap can inflate them. In 99 chalcogenide cells the electronic constant was a median 6% above that of a method in VASP, and the static one 9%.", "electronic_dielectric_constant": 5.42, "static_dielectric_constant": 6.72, "mean_born_charges_e": {"Ge": 2.4, "S": -0.63, "Se": -0.06}}, "run_times": ["r²SCAN+rVV10 relaxation, perturbation theory with a field and Allen–Feldman sums in our DFT code (100 atoms): 921 s on 16 vCPUs (AMD EPYC)."]}